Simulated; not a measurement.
{"formula": "Ba3CuNb2O9", "space_group": "C2/m", "property": "orbital make-up of the electronic states", "method": {"name": "r²SCAN+U (U = 3 eV on Cu), with Löwdin's projections of the states", "program": "our DFT code", "known_error": "In our tests on eleven compounds of Cr to Ni, VASP's U, which acts on other orbitals than our DFT code's, gave the d states 1 to 9 points more of the valence edge, in one made the lowest empty state another band's, and moved the d states' centre up by up to 0.4 eV and the anion's p down by up to 0.6 in the five where those were compared, while another choice of orbitals often changes a share by 10 to 60% of itself."}, "notes": ["Our DFT code projects the states on free atoms' orbitals, made orthogonal by Löwdin's method, and our own script averages over energy, so counts and shares are approximate.", "A shell's centre is the mean energy of the middle 80% of its filled states, over all its element's atoms, and its marks are the means around their 10% and 90% points. Its count includes its share of the bonds, so a formally empty shell has one too.", "What a shell has below the lowest energy that is counted, as in the 2s bands of N, O and F, is left out, so its count can be short.", "Energies are from the valence-band top, and states are counted down to −12 eV, or −17 for Ba 5p. A shell may have gaps between its marks, so its centre is a mean and needn't be a level. Weight in a distant band can pull a mark far out, and the centre too.", "The U lowers the filled states of the shell that it acts on and raises the empty ones, so these figures depend on its size.", "The shares of the highest filled and the lowest empty state are means over any states that are degenerate with them. Those within 0.3 eV can differ, since a flatter band nearby can outweigh that state.", "The rest of the states lies in shells that aren't named, such as most elements' outer s, or in no orbital, as between the atoms. Most metals' empty p shells aren't projected on, so their neighbours' counts and shares take in part of that weight.", "The empty d shell of Ba is projected on for the shares, and not for the counts.", "The d shell of Ba is wide enough to take in part of the neighbours' states, so its weight in the filled states can be too high.", "These states are calculated without spin–orbit coupling, which would split Ba 5p.", "The remaining notes are on the crystal's structure and ground state.", "In our tests on ten oxides and oxychlorides of divalent Cu, the gap in r²SCAN with a U missed measured ones by 0.4 eV on average, and was from 1.0 too narrow to 0.4 too wide.", "r²SCAN+U can choose the wrong magnetic order, or give one to a crystal that really has none.", "With a U, an order of the d orbitals can distort a crystal far more than it really does."], "caution": "The crystal's structure or ground state is in some doubt; see the notes after the results.", "structure": {"cell": {"a": 10.232, "b": 5.674, "c": 7.125, "beta": 93.56}, "sites": [["Ba", "2a", 0, 0, 0], ["Ba", "4i", 0.3307, 0, 0.6645], ["Cu", "2c", 0, 0, 0.5], ["Nb", "4i", 0.3384, 0, 0.1773], ["O", "2b", 0, 0.5, 0], ["O", "4e", 0.25, 0.25, 0], ["O", "4i", 0.1885, 0, 0.3193], ["O", "8j", 0.0768, 0.251, 0.6739]], "relaxed_in": "r²SCAN+U (U = 3 eV on Cu)", "starting_structure": "a calculated one from the Alexandria database"}, "values": {"filled_shells": {"Ba 5p": {"electrons_per_atom": 5.9, "centre_eV": -10.44, "lower_mark_eV": -10.8, "upper_mark_eV": -9.0}, "Cu 3d": {"electrons_per_atom": 9.2, "centre_eV": -3.23, "lower_mark_eV": -4.9, "upper_mark_eV": -0.9}, "Nb 4d": {"electrons_per_atom": 2.6, "centre_eV": -3.4, "lower_mark_eV": -5.3, "upper_mark_eV": -2.1}, "O 2p": {"electrons_per_atom": 5.1, "centre_eV": -2.0, "lower_mark_eV": -4.2, "upper_mark_eV": -0.5}}, "shares_within_0.3_eV_of_the_valence_band_top_percent": {"O 2p": 84, "Cu 3d": 12, "Nb 4d": 1, "Ba 5d": 1, "the rest": 3}, "shares_within_0.3_eV_of_the_conduction_band_bottom_percent": {"Cu 3d": 68, "O 2p": 22, "Nb 4d": 4, "the rest": 6}, "shares_of_the_highest_filled_state_percent": {"O 2p": 70, "Cu 3d": 25, "Nb 4d": 1, "the rest": 4}, "shares_of_the_lowest_empty_state_percent": {"Cu 3d": 69, "O 2p": 19, "Nb 4d": 6, "the rest": 6}}, "ground_state": {"method": "r²SCAN+U", "program": "our DFT code", "energy_above_hull_meV_per_atom": 0, "magnetic_order": "antiferromagnetic"}, "notes_on_the_results": {"notes": ["The highest energy at which Ba 5p holds most of the states is −10.11 eV, and the next band begins 4.20 eV above that.", "The remaining notes are on the crystal's structure and ground state.", "The crystal's relaxation began in space group P-3m1 with 15 atoms in the primitive cell, and didn't keep that symmetry.", "The electrons with a U may settle in several states, and this is the lowest that a search found in this cell."]}, "run_times": {"this_property": ["Our DFT code, r²SCAN+U single point with density of states, 2 runs (30 atoms, 45 k-points, 490-point k-mesh for the density of states, spin-polarised): 4.7 to 4.9 min each on 16 vCPUs (AMD EPYC).", "Of these, the runs added for the analysis of the shells (methods run: r²SCAN+U) used 79 vCPU-minutes.", "Of these, the runs added for the analysis of the band edges (methods run: r²SCAN+U) used 75 vCPU-minutes.", "A calculation may also rest on runs that weren't added for it."]}}